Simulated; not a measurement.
{"formula": "Ca2Pt4ZnSi3", "space_group": "P-4m2", "property": "Bader charges", "method": {"name": "r²SCAN, with Bader's analysis of the density", "program": "our DFT code", "known_error": "In our tests on over 100 crystals, our DFT code's and VASP's mean charges of an element differed by 0.01 e in the median, and by about 0.3 e at most, in perchlorates, where our DFT code's match a calculation with all the electrons."}, "notes": ["Sites are numbered by element in the order of the structure's list, and are given only where an element's atoms differ by 0.05 e or more.", "A Bader charge is not an oxidation state: in a salt it's usually smaller, and in an alloy it also counts how the atoms share the space.", "Our own script averages the atoms' charges, and gives any maximum of the density on a bond between two like atoms of a non-metal or metalloid to those atoms.", "Electrons between the atoms, as in an electride, count as an atom's unless the density has a maximum there.", "The values leave out spin–orbit coupling."], "structure": {"cell": {"a": 4.222, "c": 9.899}, "sites": [["Ca", "2g", 0, 0.5, 0.2533], ["Pt", "1a", 0, 0, 0], ["Pt", "1b", 0.5, 0.5, 0], ["Pt", "2g", 0, 0.5, 0.6346], ["Zn", "1c", 0.5, 0.5, 0.5], ["Si", "1d", 0, 0, 0.5], ["Si", "2g", 0, 0.5, 0.8723]], "relaxed_in": "r²SCAN", "starting_structure": "a calculated one from the Alexandria database"}, "values": {"mean_charges_e": {"Ca": 1.45, "Pt": -1.52, "Zn": 0.44, "Si": 0.91}, "charges_of_unlike_sites_e": {"Pt1": -1.28, "Pt2": -1.3, "Pt3": -1.74, "Si1": 0.57, "Si2": 1.08}, "mean_basin_volumes_Å3": {"Ca": 12.9, "Pt": 24.9, "Zn": 12.8, "Si": 12.7}}, "ground_state": {"method": "r²SCAN", "program": "our DFT code", "energy_above_hull_meV_per_atom": 0, "magnetic_order": "none"}, "run_times": {"this_property": ["Our DFT code, r²SCAN single point with Bader charges (10 atoms, 486 k-points): 60 s on 4 vCPUs (AMD EPYC)."]}}